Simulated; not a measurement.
{"formula": "Sr2FeZrO6", "space_group": "Fm-3m", "property": "plasma frequency and Fermi velocity", "method": {"name": "r²SCAN+U (U = 2.5 eV on Fe)", "program": "The DFT code and BoltzTraP2 26.3.1", "known_error": "In our tests on 28 metals, its plasma frequencies missed the measured ones by 13% in the median and were mostly too high, most of all in the magnets Fe and FeSn, at 1.7 and 2.6 times the measured."}, "notes": ["BoltzTraP2 interpolated the bands from 205 irreducible k-points. The sums over the Fermi surface are at 300 K, without spin–orbit coupling. The plasma frequency is Drude's, unscreened. All electrons are taken to have one mean free path λ, which isn't calculated. Correlations that make electrons heavier are left out.", "These figures depend on the U, and this method can leave a real Mott insulator metallic.", "These are the figures of the magnetic order that is given, and can change much with that order.", "The remaining notes are on the crystal's structure and ground state.", "r²SCAN+U can choose the wrong magnetic order, or give one to a crystal that really has none."], "caution": "The crystal's structure or ground state is in some doubt; see the notes after the results.", "values": {"plasma_frequency_eV": 2.64, "rms_fermi_velocity_1e5_m_per_s": 5.11, "resistivity_times_mean_free_path_1e-16_ohm_m2": 36.3}, "structure": {"cell": {"a": 7.987}, "sites": [["Sr", "8c", 0.25, 0.25, 0.25], ["Fe", "4a", 0, 0, 0], ["Zr", "4b", 0.5, 0.5, 0.5], ["O", "24e", 0.2422, 0, 0]], "relaxed_in": "r²SCAN+U (U = 2.5 eV on Fe)", "starting_structure": "a calculated one from the Materials Project"}, "ground_state": {"method": "r²SCAN+U", "program": "dft", "energy_above_hull_meV_per_atom": 53, "magnetic_order": "antiferromagnetic"}, "notes_on_the_results": {"notes": ["On their own k-mesh, these sums have 0.13 states per eV and atom at the Fermi level.", "The remaining notes are on the crystal's structure and ground state.", "The Fe ions lie on a symmetry axis and, by a rough count from the net moment, may have their d level partly filled, and no run started from a Jahn–Teller distortion that alternates from ion to ion. So r²SCAN+U could have missed a gap that needs such a distortion, or an order of the orbitals or charges.", "The crystal comes out as a metal with its U, which suits insulators: a U favours moments, and an order of charges or orbitals that would open a gap can be missed."]}, "run_times": {"this_property": ["r²SCAN+U single point with band energies, 5 runs (20 atoms, 512 k-points, spin-polarised): from 23 s (bands at 39 k-points) to 94 s (bands at 205 k-points) on 16 vCPUs (AMD EPYC), summing to 5.4 min.", "BoltzTraP2, band interpolation and Boltzmann transport, 3 runs (20 atoms, 4 bands): from 2 s (39 irreducible k-points) to 3 s (205 irreducible k-points) on 4 vCPUs (AMD EPYC), summing to 7 s.", "Together these used 87 vCPU-minutes."]}}